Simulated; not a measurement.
{"formula": "Ba3Sn2N2", "space_group": "P2_1/m", "property": "optical response and colour of a metal", "method": {"name": "r²SCAN+rVV10", "program": "dft", "known_error": "In our tests on 21 metals, its reflectance near 633 nm missed the measured one by 4 percentage points in the median, but by 19 to 28 in copper, TiN and AuAl₂, and in an earlier test by 38 in VN."}, "notes": ["The spectrum is that of independent particles, without local fields or spin–orbit coupling. The free electrons' damping isn't calculated, but taken as 0.1 eV. The transitions between bands are smeared by 0.1 eV, and their lifetimes, which would smooth peaks and dips, are left out.", "A reflectance is a flat surface's at normal incidence, and the colour is that of its mirror reflection in daylight. They and ε are means over polarisations. The film is free-standing and has that mean ε, and the sunlight is AM1.5G. The sphere is far smaller than the wavelength, and a value for a range is a mean over photon energy.", "The lowest plasmon is taken as the first energy at which ε₁ rises through zero with an ε₂ under 2, or under 5 if that zero is sharp. The strongest peak of energy loss can lie far higher. Over 8 eV ε₁ often grazes zero, so the plasmon can be many eV wide, and another zero could have counted. Its energy hasn't been tested against measurement."], "caution": "Some of these results are doubtful; see the notes after them.", "values": {"unscreened_plasma_energy_of_free_electrons_eV": 2.04, "least_unscreened_plasma_energy_over_polarisations_eV": 0.52, "polarisation_of_plasmon_and_onset": "in the direction in which the crystal conducts best", "lowest_plasmon_eV": 10.48, "interband_onset_eV": null, "reflectance_percent": {"450 nm": 33, "550 nm": 32, "633 nm": 35, "650 nm": 34}, "permittivity_at_633_nm": {"ε1": 10, "ε2": 7.7}, "interband_ε2": {"0.5 eV": 2.8, "0.75 eV": 0.98, "1 eV": 1.7, "1.25 eV": 2.3, "1.5 eV": 3.4, "2 eV": 8.1, "3 eV": 8.4, "5 eV": 5.7}, "colour_CIELAB": {"L*": 64, "a*": 3, "b*": 1, "C*": 3}, "sunlight_absorbed_by_an_opaque_piece_percent": 68, "daylight_through_a_10_nm_film_percent": 48, "width_of_hyperbolic_range_eV": 0.61, "absorption_of_a_small_sphere_in_water_um2_per_um3": {"400 to 700 nm": 12, "700 to 1350 nm": 4.4}, "mean_interband_ε2_from_800_to_2500_nm": 2.1}, "structure": {"cell": {"a": 9.908, "b": 4.18, "c": 10.455, "beta": 112.44}, "sites": [["Ba", "2e", 0.02, 0.25, 0.1677], ["Ba", "2e", 0.633, 0.25, 0.8607], ["Ba", "2e", 0.8267, 0.25, 0.4466], ["Sn", "2e", 0.261, 0.25, 0.8468], ["Sn", "2e", 0.4077, 0.25, 0.4372], ["N", "2e", 0.0671, 0.25, 0.6699], ["N", "2e", 0.1774, 0.25, 0.005]], "relaxed_in": "r²SCAN+rVV10", "starting_structure": "a calculated one from the Open Quantum Materials Database"}, "ground_state": {"method": "r²SCAN+rVV10", "program": "dft", "energy_above_hull_meV_per_atom": 72, "magnetic_order": "none"}, "notes_on_the_results": {"notes": ["The free electrons' plasma energy is 2.04 eV (3.4 along b, 0.7 at 23° from a and 0.5 at 45° from c). The plasmon is given for light polarised in the direction in which the crystal conducts best. That polarisation's ε₁ first rises through zero at 1.05 eV, but with an ε₂ of 3.0 that is too damped to count as a plasmon. With such a loss a zero counts only if its width is under a fifth of its energy, and this one's width is 0.31 eV. The lowest zero that is sharp, or has little loss, is the plasmon at 10.48 eV.", "Up to 8 eV, the mean ε₂ of the transitions between bands has local peaks of 8.3 at 2.1 eV and 8.8 at 3.2 eV. For light polarised in the direction in which the crystal conducts best, the ε₂ of the transitions between bands is already over 1 at 0.3 eV, the lowest energy that is looked at, so no onset is given. A clear window, in which it stays under 1 just above the plasmon, is looked for only where the plasmon lies under 5 eV.", "At 633 nm, by axis, ε is 7.8 + 13i along b, 10 + 3.4i at 27° from a and 12 + 6.8i at 50° from c. Depending on the polarisation, the reflectance runs from 29 to 41%, a contrast of 11 points by the unrounded values.", "Between 0.5 and 5 eV, a small sphere of it in water absorbs with its most prominent peak at 0.92 eV, where its cross-section for each volume is 11 μm² per μm³ and ε is −3.2 + 3.2i for the polarisation that absorbs most. By 5 eV that cross-section has risen further, to 59. The sphere's plasmon needs ε₁ near −3.5 and a small ε₂.", "From 0.3 eV, the lowest energy that is looked at, to 0.91 eV the crystal is hyperbolic: ε₁ is negative for one polarisation and positive for another, and in both larger in size than ε₂. The loss matters least at 0.64 eV, where ε is −19 + 5.3i along b and 8.5 + 1.3i at 54° from a. Its upper end is set by the negative ε₁, and just beyond it ε is −3.2 + 3.2i along b.", "Its free electrons move almost only along one direction. Such a metal often opens a gap by a Peierls distortion, which needs a larger cell or less symmetry than the relaxation allows."]}, "run_times": {"this_property": ["r²SCAN+rVV10 single point with independent-particle optics (14 atoms, 144 k-points, 72-point k-mesh for the optics, 209 bands, k·p interpolation between the k-points): 64 s on 16 vCPUs (Intel Xeon)."]}}